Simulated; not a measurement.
{"formula": "CsNbB2O6", "space_group": "Pmn2_1", "property": "point defect", "of": {"defect": "interstitial Nb"}, "method": {"name": "r²SCAN supercell at one k-point, searched from several starting structures in PBEsol, corrected for its size, and set against HSE06's band edges", "program": "VASP 6.6.1, with our DFT code for the band edges and the permittivity, and pydefect 0.10.1 for the correction"}, "notes": ["Charges from +5 to −1 were calculated, in a supercell of 80 atoms whose images lie 11.0 Å apart. There, at one mean-value k-point, away from Γ, VASP relaxed 21 defect structures with PBEsol, and then, with r²SCAN, the best at each charge that the defect held. A relaxation stops, often at its first step in the second functional, once it is predicted to gain under 4 meV more in the first or 8 meV in the second, and that gain is counted. One that runs out of steps may have up to 50 meV left. The size correction (after Kumagai and Oba) uses a static permittivity of 8.4 to 10.6 by axis.", "Each charge's spin was chosen at a k-point that splits degenerate levels, and in PBEsol unless another came close there, so a higher one may be the true one. Only its likeliest places were calculated, so a lower one may have been missed. Only the nearest neighbours are listed, so longer bonds may be left out.", "The remaining notes are on the crystal's structure and ground state.", "In a wide-gap oxide of Ti, V, Nb, Ta, Mo or W, the gap in r²SCAN is typically 0 to 15% below the measured edge of absorption, by our tests."], "caution": "Some of these results are doubtful; see the notes after them.", "structure": {"cell": {"a": 7.579, "b": 3.996, "c": 9.766}, "sites": [["Cs", "2a", 0, 0.0305, 0], ["Nb", "2a", 0, 0.3859, 0.3897], ["B", "4b", 0.1632, 0.5111, 0.678], ["O", "2a", 0, 0.5346, 0.7439], ["O", "2a", 0, 0.937, 0.3889], ["O", "4b", 0.1765, 0.4408, 0.5429], ["O", "4b", 0.191, 0.4346, 0.2551]], "relaxed_in": "r²SCAN", "starting_structure": "a measured one from the Crystallography Open Database"}, "values": {"stable_charges": null, "transition_levels": null}, "ground_state": {"method": "r²SCAN", "program": "our DFT code", "energy_above_hull_meV_per_atom": 0, "magnetic_order": "none"}, "notes_on_the_results": {"notes": ["The band edges are HSE06's, by our DFT code, 4.8 eV apart. Aligned by the mean electrostatic potential, HSE06's valence-band top lies 0.74 eV below r²SCAN's, and its conduction-band bottom 0.27 eV above r²SCAN's, whose gap is 3.81 eV with the supercell's settings. Unless it is said below, a deep level stays put while those edges move, so its depth changes by that edge's shift.", "The defect's levels aren't settled, since at a charge of +2 a run didn't finish or didn't settle, and at a charge of +5, +3 and +1 the whole cell rearranged. Started from the same rearrangement, the perfect supercell gains nothing that matters in PBEsol, so the rearrangement is the defect's own, and reaches too far for this cell.", "The study goes on without counting those runs of the defect, so none of the numbers below is settled. As the Fermi level rises through the gap, the defect's charge goes from +5 to +4, then +3, then +2, then +1, then 0, then −1. (+5/+4) lies 0.69 eV above the valence-band top and 4.13 eV below the conduction-band bottom. (+4/+3) lies 1.74 eV above the valence-band top and 3.08 eV below the conduction-band bottom. (+3/+2) lies 2.87 eV above the valence-band top and 1.94 eV below the conduction-band bottom. (+2/+1) lies 3.58 eV above the valence-band top and 1.23 eV below the conduction-band bottom. (+1/0) lies 3.74 eV above the valence-band top and 1.08 eV below the conduction-band bottom. (0/−1) lies 4.29 eV above the valence-band top and 0.53 eV below the conduction-band bottom.", "At a charge of +3, with two unpaired electrons and 88% of the atoms' spin on one Nb, it has 7 O at 1.98 to 2.34 Å. At a charge of +2, with one unpaired electron and 85% of the atoms' spin on one Nb, it has 5 O at 1.96 to 2.29 Å, and 3 O atoms have moved 0.6 to 0.7 Å off their sites. At a charge of +4, with one unpaired electron and 84% of the atoms' spin on one Nb, it has 7 O at 1.95 to 2.31 Å, and 5 O atoms have moved 0.5 to 0.7 Å off their sites. At a charge of +1, it has 5 O at 1.97 to 2.35 Å, and 3 O atoms have moved 0.6 to 0.7 Å off their sites. At a charge of +5, it has 7 O at 1.84 to 2.24 Å, and one Nb atom has moved 0.7 Å away from it.", "Formation energy, not settled: 1.24 eV with the Fermi level in mid-gap (−8.41 eV at the valence-band top and 3.68 eV at the conduction-band bottom), under the conditions of growth that favour the defect most, with a chemical potential, counted from the element at 0 K, of −0.78 eV for Nb, in equilibrium with solid Cs₂Nb₄O₁₁ from the Materials Project, solid NbB from the Materials Project and solid NbO₂ from the Materials Project. Under the conditions that favour it least, it costs 7.03 eV more. Where the energy is below zero, the defect would form until it had moved the Fermi level.", "At a charge of +2 the defect can capture a hole from the valence-band top, which frees 2.87 eV. Its luminescence isn't settled, since its levels aren't, so these numbers are only for information. The atoms then move, by 8.5 amu^½ Å in mass-weighted distance, and give 1.64 eV to phonons, so the emission peaks at 1.24 eV. Of that relaxation, 0.50 eV is the correction for the cell's size, mostly for the ions' polarisation beyond it. The motion and its forces are only those within the cell. By the forces that set off that motion, the phonons' mean energy is 62 meV, and so the Huang–Rhys factor is 26. That makes the band 0.75 eV wide at half its height in the cold, and 0.82 eV at 300 K. The two states' parabolas cross 0.23 eV up, which is the classical barrier to capture without light. Any error in HSE06's gap passes into these energies.", "At a charge of +5, +3, +2 and +1 at least one starting structure didn't settle, or rearranged the whole cell, and is left out. Where Nb has a partly filled d or f shell, its levels are less sure, since r²SCAN misplaces such a shell. At a charge of +5 the correction for the cell's size is 4.9 eV. It takes the charge as a point, and hasn't been tested here at so high a charge, so what rests on that state is less sure than usual.", "These further numbers aren't settled. States at a charge of +5, +3 and +1 aren't counted, since the whole cell rearranged. If they are counted, then by r²SCAN's own states, at +5, +4, +3, +2, +1, 0 and −1, (+5/+3) lies 1.47 eV above the valence-band top, (+3/+1) lies 1.86 eV below the conduction-band bottom and (+1/−1) lies 0.35 eV below the conduction-band bottom. The formation energy in mid-gap is then 0.88 eV, under the conditions of growth that favour the defect most."], "on_the_method": {"known_error": "This sort of defect wasn't checked systematically, but donors' levels deeper than 0.1 eV were 0.4 eV from measured ones on average, and anion vacancies' 0.6 eV; formation energies were 0.5 eV off for Schottky and Frenkel pairs, nearly all in halides, and a like calculation of neutral oxygen vacancies was 0.8 eV off."}}, "run_times": {"this_property": ["Our DFT code, r²SCAN single point (20 atoms, 36 k-points): 16 s on 4 vCPUs (Intel Xeon).", "Our DFT code, HSE06 single point with band energies (20 atoms, 20 k-points, bands at 4 k-points): 45 s on 16 vCPUs (AMD EPYC).", "Our DFT code, r²SCAN single point with band energies (20 atoms, 72 k-points, bands at 4 k-points): 23 s on 4 vCPUs (AMD EPYC).", "Our DFT code, r²SCAN DFPT Γ-point phonons, permittivity and Born charges with their ground state (20 atoms, 36 k-points, further k-points of its own for the field's response): 57 s on 16 vCPUs (AMD EPYC).", "pydefect, finite-size charge corrections, 30 runs: 2 to 4 s each on 4 vCPUs, summing to 80 s.", "Its runs, timed or not, include those on the perfect crystal, and any on an element, but not those behind its hull of competing phases."]}}